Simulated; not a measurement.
{"formula": "Mg2PuN3", "space_group": "Pnma", "property": "electric field gradients and quadrupole couplings", "method": {"name": "r²SCAN", "program": "dft", "known_error": "In our tests on 74 crystals, none a known magnet or with a U, 83 quadrupole couplings lay typically 10% from the measured ones, but small ones can be far off, and in four salts with nearly degenerate d orbitals Fe's Mössbauer splittings were mostly 1.6 to 3 times too large."}, "notes": ["The gradients are for atoms at rest. Vzz is the tensor's principal value of largest size. A coupling is the size of eQVzz/h, for the isotope's tabulated quadrupole moment Q (Stone, IAEA, INDC(NDS)-0833, 2021). A site's number counts its element's sites in the structure's order.", "Spin–orbit coupling is left out, which can move the gradients at and beside Pu. In our tests it moved some heavy elements' by next to nothing, and Bi's in Bi₂Se₃ by over half.", "The remaining notes are on the crystal's structure and ground state.", "A partly filled 5f shell has several states in r²SCAN, and a calculation can end in one that is up to 0.1 eV per atom above the lowest, with another gap and another ranking of the magnetic orders.", "r²SCAN puts the filled 5f levels of plutonium too high and the empty ones too low, so the real gap may be much wider than r²SCAN's.", "r²SCAN can choose the wrong magnetic order, or give one to a crystal that really has none."], "caution": "Some of these results are doubtful; see the notes after them.", "structure": {"cell": {"a": 6.381, "b": 4.695, "c": 9.522}, "sites": [["Mg", "4c", 0.0989, 0.25, 0.2507], ["Mg", "4c", 0.1347, 0.25, 0.5765], ["Pu", "4c", 0.1435, 0.25, 0.9116], ["N", "4c", 0.3535, 0.25, 0.0684], ["N", "4c", 0.3594, 0.25, 0.4101], ["N", "4c", 0.4182, 0.25, 0.7428]], "relaxed_in": "r²SCAN", "starting_structure": "a calculated one from the Alexandria database"}, "values": {"sites": {"Mg1": {"Vzz_1e21_V_per_m2": -1.88, "asymmetry": 0.16, "isotope": "25Mg", "quadrupole_coupling_size_MHz": 9.03, "highest_NQR_line_MHz": 2.7}, "Mg2": {"Vzz_1e21_V_per_m2": -1.87, "asymmetry": 0.02, "isotope": "25Mg", "quadrupole_coupling_size_MHz": 9.0, "highest_NQR_line_MHz": 2.7}, "Pu": {"Vzz_1e21_V_per_m2": null}, "N1": {"Vzz_1e21_V_per_m2": 0.26, "asymmetry": 0.36, "isotope": "14N", "quadrupole_coupling_size_MHz": 0.127, "highest_NQR_line_MHz": 0.107}, "N2": {"Vzz_1e21_V_per_m2": 2.11, "asymmetry": 0.41, "Vzz_axis": "towards a neighbouring Mg", "isotope": "14N", "quadrupole_coupling_size_MHz": 1.04, "highest_NQR_line_MHz": 0.89}, "N3": {"Vzz_1e21_V_per_m2": -0.6, "asymmetry": 0.28, "isotope": "14N", "quadrupole_coupling_size_MHz": 0.298, "highest_NQR_line_MHz": 0.245}}}, "ground_state": {"method": "r²SCAN", "program": "dft", "energy_above_hull_meV_per_atom": 0, "magnetic_order": "antiferromagnetic"}, "notes_on_the_results": {"notes": ["In 10²¹ V/m², Vzz comes out as +32.2 (asymmetry 0.89) at Pu. That isn't given as a value, since the f shell may be partly filled, and this calculation can't be relied on for which of its orbitals are filled.", "By Löwdin's projections, N1's p orbital along the axis of Vzz holds 1.46 electrons, and the two across it 1.45 each on average; N2's p orbital along the axis of Vzz holds 1.42 electrons, and the two across it 1.50 each on average; N3's p orbital along the axis of Vzz holds 1.34 electrons, and the two across it 1.48 each on average. These counts move charge from anions to cations, so they compare only between sites with like neighbours, and to about 0.03 electron. In our tests an imbalance of under 0.2 electron followed the gradient poorly.", "The gradients are those of the magnetic state, whose order, uneven filling of the orbitals or slight distortion can give a site a gradient or an asymmetry that the structure's symmetry forbids. Where it makes a site's atoms differ, the largest is given. Vzz runs from +0.23 to +0.26 at N1, from −0.60 to −0.21 at N3 and from −29.5 to +32.2 at Pu. An NQR line leaves out the hyperfine field of that order, which would split it.", "Where the asymmetry is near 1, Vzz's sign and axis say little.", "The remaining notes are on the crystal's structure and ground state.", "The ground state's moments on plutonium are the spins alone, without the orbital moments that spin–orbit coupling brings. The real moments on plutonium, and their order, may be quite different, or they may vanish."]}, "run_times": {"this_property": ["r²SCAN single point with electric field gradients (48 atoms, 64 k-points, spin-polarised): 2.4 min on 16 vCPUs (Intel Xeon).", "r²SCAN single point (48 atoms, 64 k-points, spin-polarised): 1.7 min on 16 vCPUs (Intel Xeon).", "Together these used 65 vCPU-minutes."]}}